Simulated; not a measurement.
{"formula": "RbGdCl4", "space_group": "P2/c", "property": "orbital make-up of the electronic states", "method": {"name": "r²SCAN+rVV10, with Löwdin's projections of the states", "program": "our DFT code", "known_error": "In our tests on 61 crystals, our DFT code and VASP agreed within 0.05 eV on a centre and 1 point on a share nine times in ten, but another choice of orbitals often changes a share by 10 to 60% of itself, and typically moves a centre by 0.1 eV, or by 0.3 for an early metal's d and 0.7 for a metal's p."}, "notes": ["Our DFT code projects the states on free atoms' orbitals, made orthogonal by Löwdin's method, and our own script averages over energy, so counts and shares are approximate.", "A shell's centre is the mean energy of the middle 80% of its filled states, over all its element's atoms, and its marks are the means around their 10% and 90% points. Its count includes its share of the bonds, so a formally empty shell has one too.", "r²SCAN puts Gd's filled 4f states about 3 eV too high, and its empty ones too low.", "Energies are from the valence-band top, and states are counted down to −12 eV, or −17 for Rb 4p, Gd 5d and Cl 3p. A shell may have gaps between its marks, so its centre is a mean and needn't be a level. Weight in a distant band can pull a mark far out, and the centre too.", "The shares of the highest filled and the lowest empty state are means over any states that are degenerate with them. Those within 0.3 eV can differ, since a flatter band nearby can outweigh that state.", "The rest of the states lies in shells that aren't named, such as most elements' outer s, or in no orbital, as between the atoms. Most metals' empty p shells aren't projected on, so their neighbours' counts and shares take in part of that weight.", "The d shell of Gd is wide enough to take in part of the neighbours' states, so its weight in the filled states can be too high.", "These states are calculated without spin–orbit coupling, which would split Gd 4f and Rb 4p.", "The remaining notes are on the crystal's structure and ground state.", "The gap of a halide in r²SCAN+rVV10 is typically 25 to 35% too narrow, by our tests.", "r²SCAN+rVV10 can choose the wrong magnetic order, or give one to a crystal that really has none."], "caution": "The crystal's structure or ground state is in some doubt; see the notes after the results.", "structure": {"cell": {"a": 7.359, "b": 7.266, "c": 7.193, "beta": 99.08}, "sites": [["Rb", "2e", 0, 0.2315, 0.25], ["Gd", "2f", 0.5, 0.6746, 0.25], ["Cl", "4g", 0.2689, 0.0797, 0.6094], ["Cl", "4g", 0.282, 0.4331, 0.0022]], "relaxed_in": "r²SCAN+rVV10", "starting_structure": "a calculated one, made by putting other elements into a structure from the Materials Project or the Crystallography Open Database and relaxing it with the learned potential PET-OMat"}, "values": {"filled_shells": {"Rb 4p": {"electrons_per_atom": 6.0, "centre_eV": -8.24, "lower_mark_eV": -8.3, "upper_mark_eV": -8.2}, "Gd 5d": {"electrons_per_atom": 1.6, "centre_eV": null, "lower_mark_eV": null, "upper_mark_eV": -0.8}, "Gd 4f": {"electrons_per_atom": 7.1, "centre_eV": -3.24, "lower_mark_eV": -3.3, "upper_mark_eV": -3.0}, "Cl 3p": {"electrons_per_atom": 5.5, "centre_eV": -1.27, "lower_mark_eV": -2.5, "upper_mark_eV": -0.3}}, "shares_within_0.3_eV_of_the_valence_band_top_percent": {"Cl 3p": 97, "Gd 5d": 2, "Gd 4f": 1, "the rest": 1}, "shares_within_0.3_eV_of_the_conduction_band_bottom_percent": {"Gd 4f": 98, "Cl 3p": 1, "the rest": 1}, "shares_of_the_highest_filled_state_percent": {"Cl 3p": 97, "Gd 5d": 1, "Gd 4f": 1, "the rest": 1}, "shares_of_the_lowest_empty_state_percent": {"Gd 4f": 99, "the rest": 1}}, "ground_state": {"method": "r²SCAN+rVV10", "program": "our DFT code", "energy_above_hull_meV_per_atom": 63, "magnetic_order": "antiferromagnetic", "kind_of_order_is_decided_in_this_method": false}, "notes_on_the_results": {"notes": ["Part of Gd 5d lies far down, among the s bands, which pull its lower mark down to −13.5 eV, and can pull its centre too, which comes out at −3.33 eV, so neither is given as a value.", "The highest energy at which Rb 4p holds most of the states is −8.13 eV, and the next band begins 4.80 eV above that.", "The remaining notes are on the crystal's structure and ground state.", "The crystal's relaxation moved far from the starting structure.", "Another structure of this formula, one built by analogy with a form of NaGdCl₄, in space group P-1, lies 46 meV per atom below the crystal.", "The magnetic order is undecided, since the lowest states are too close to rank with confidence."]}, "run_times": {"this_property": ["Our DFT code, r²SCAN+rVV10 single point with density of states (12 atoms, 4×4×4 k-mesh, 8×8×8 k-mesh for the density of states, spin-polarised): 4.3 min on 16 vCPUs (Intel Xeon)."]}}